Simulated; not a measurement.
{"formula": "DyNiZn", "space_group": "P-62m", "property": "orbital make-up of the electronic states", "method": {"name": "r²SCAN, with Löwdin's projections of the states", "program": "our DFT code", "known_error": "In our tests on 61 crystals, our DFT code and VASP agreed within 0.05 eV on a centre and 1 point on a share nine times in ten, but another choice of orbitals often changes a share by 10 to 60% of itself, and typically moves a centre by 0.1 eV, or by 0.3 for an early metal's d and 0.7 for a metal's p."}, "notes": ["Our DFT code projects the states on free atoms' orbitals, made orthogonal by Löwdin's method, and our own script averages over energy, so counts and shares are approximate.", "A shell's centre is the mean energy of the middle 80% of its filled states, over all its element's atoms, and its marks are the means around their 10% and 90% points. Its count includes its share of the bonds, so a formally empty shell has one too.", "In our tests against measurement (in arXiv:1505.05245 and arXiv:2007.11150), r²SCAN put the d states of Zn and Cd 1.6 to 3.2 eV too high.", "Energies are from the Fermi level, and states are counted down to −12 eV, or −17 for Dy 5d and Zn 3d. A shell may have gaps between its marks, so its centre is a mean and needn't be a level. Weight in a distant band can pull a mark far out, and the centre too.", "Densities of states are of both spins, and are converged to about 5%, except beside narrow peaks and in dips. Those at the Fermi level are averaged over about 0.1 eV, so beside a steep edge they take in its tail.", "The rest of the states lies in shells that aren't named, such as most elements' outer s, or in no orbital, as between the atoms. Most metals' empty p shells aren't projected on, so their neighbours' counts and shares take in part of that weight.", "The d shell of Dy is wide enough to take in part of the neighbours' states, so its weight in the filled states and at the Fermi level can be too high.", "The remaining notes are on the crystal's structure and ground state.", "Dy is calculated as trivalent, with its 4f electrons held in the core, so their moment and levels are left out. Its PAW file is pslibrary's, regenerated with an added f projector that was set by agreement with VASP."], "structure": {"cell": {"a": 6.966, "c": 3.715}, "sites": [["Dy", "3f", 0.4103, 0, 0], ["Ni", "1a", 0, 0, 0], ["Ni", "2d", "1/3", "2/3", 0.5], ["Zn", "3g", 0.7594, 0, 0.5]], "relaxed_in": "r²SCAN", "starting_structure": "a calculated one from the Materials Project"}, "values": {"filled_shells": {"Dy 5d": {"electrons_per_atom": 2.5, "centre_eV": -2.28, "lower_mark_eV": -5.1, "upper_mark_eV": -0.3}, "Ni 3d": {"electrons_per_atom": 9.0, "centre_eV": -1.84, "lower_mark_eV": -2.6, "upper_mark_eV": -1.2}, "Zn 3d": {"electrons_per_atom": 9.9, "centre_eV": -7.25, "lower_mark_eV": -7.5, "upper_mark_eV": -7.1}}, "states_at_the_fermi_level_per_eV_per_atom": 0.7, "mean_states_per_eV_per_atom_in_ranges_from_the_fermi_level": {"−1.5 to 0 eV": 0.67, "−0.3 to 0 eV": 0.65, "0 to 0.3 eV": 0.63, "0 to 1.5 eV": 0.58}, "shares_at_the_fermi_level_percent": {"Dy 5d": 45, "Ni 3d": 21, "the rest": 33}, "states_at_the_fermi_level_per_eV_per_atom_of_its_element": {"Dy 5d": 0.95, "Ni 3d": 0.45, "Zn 3d": 0.01}}, "ground_state": {"method": "r²SCAN", "program": "our DFT code", "energy_above_hull_meV_per_atom": 1, "magnetic_order_without_4f_moments": "none"}, "notes_on_the_results": {"notes": ["Within 1.5 eV of the Fermi level the density of states, per eV and atom and averaged over about 0.1 eV, is highest (2.09) at the lower end of that range. Within 1.5 eV of the Fermi level it is lowest (0.34) at −0.80 eV."]}, "run_times": {"this_property": ["Our DFT code, r²SCAN single point with density of states (9 atoms, 360 k-points, 2,178-point k-mesh for the density of states): 32 s on 16 vCPUs (AMD EPYC)."]}}